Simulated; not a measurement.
{"formula": "YV2Ga4", "space_group": "I4/mmm", "property": "magnetic moments under pressure", "method": {"name": "r²SCAN, from cells of slightly less and more volume with the shape and atoms relaxed, at 0 K", "program": "dft", "known_error": "In our tests of r²SCAN on three strongly magnetic metals, the net moment's fall with pressure was within 12% of the measured one in two of them, but three times too small in YFe₂, and in 29 crystals whose d ln m/d ln V was 1 or more, another meta-GGA found no magnetic order in half, and typically differed by a factor of two in the rest."}, "notes": ["The remaining notes are on the crystal's structure and ground state.", "r²SCAN can give a metal moments that are too large, or that the real one lacks, and can choose the wrong order."], "values": {"log_moment_slope_with_log_volume": 2.05, "hydrostatic_bulk_modulus_GPa": 99.9}, "structure": {"cell": {"a": 6.612, "c": 5.31}, "sites": [["Y", "2a", 0, 0, 0], ["V", "4d", 0, 0.5, 0.25], ["Ga", "8h", 0.3043, 0.3043, 0]], "relaxed_in": "r²SCAN", "starting_structure": "a calculated one, made by putting other elements into a structure from the Materials Project or the Crystallography Open Database and relaxing it with the learned potential PET-OMat"}, "ground_state": {"method": "r²SCAN", "program": "dft", "energy_above_hull_meV_per_atom": 0, "magnetic_order": "antiferromagnetic"}, "notes_on_the_results": {"notes": ["With 2% less and more volume (steps of 0.02 in ln V), and the shape and atoms relaxed, in the same magnetic order, the pressure changes by +2.09 and −1.90 GPa, which is a bulk modulus of 99.9 GPa. Each 1% of volume changes a by 0.29% and c by 0.41%.", "The integral of the spin density's size, which is 0.67 μB per atom, changes by −4.20% when squeezed and by +4.00% when stretched, so d ln m/d ln V is 2.05."]}, "run_times": {"this_property": ["r²SCAN relaxation in a fixed cell, 5 runs (14 atoms, 384 k-points, spin-polarised): from 21 s (1 step) to 40 s (3 steps) on 16 vCPUs (AMD EPYC), summing to 2.4 min."]}}